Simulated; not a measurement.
{"formula": "Zr9Mo4Ni", "space_group": "P6_3/mmc", "property": "relaxed structure and formation energy", "method": {"name": "r²SCAN", "program": "dft", "known_error": "On alloys and other crystals with few anions or none in our tests, it missed measured formation enthalpies by 0.05 eV per atom and volumes by 1.5% on average."}, "notes": ["A learned potential took the relaxation's first steps, and DFT finished it. No distortion of lower symmetry was looked for, except any that an order of spins or orbitals brings, so the crystal may be unstable against one.", "The hull is built from a list of measured and predicted phases of these elements, in the same method. Most of those were relaxed by a learned potential and then loosely by DFT, which in a few left the potential's cell as it was.", "In our tests the cohesive energies of 22 transition metals missed by 0.4 eV per atom on average, and a compound carries its elements' errors in proportion.", "The states at the Fermi level are averaged over about 0.1 eV.", "A label such as Zr1 counts that element's sites, in the structure's order.", "The formation energy is relative to ω-Zr (lower in r²SCAN than its usual form), bcc Mo and ferromagnetic fcc Ni.", "Our list of phases has no other structure of this formula, so none was compared."], "structure": {"cell": {"a": 8.804, "c": 8.421}, "sites": [["Zr", "6h", 0.5424, 0.0848, 0.25], ["Zr", "12k", 0.1996, 0.3992, 0.0574], ["Mo", "2a", 0, 0, 0], ["Mo", "6h", 0.8901, 0.7802, 0.25], ["Ni", "2c", "1/3", "2/3", 0.25]], "relaxed_in": "r²SCAN", "before_relaxation": {"source": "a calculated one from the Materials Project", "space_group": "P6_3/mmc", "cell": {"a": 8.838, "c": 8.398}, "sites": [["Zr", "6h", 0.5411, 0.0822, 0.25], ["Zr", "12k", 0.1991, 0.3982, 0.0557], ["Mo", "2a", 0, 0, 0], ["Mo", "6h", 0.89, 0.78, 0.25], ["Ni", "2c", "1/3", "2/3", 0.25]]}}, "values": {"formation_energy_eV_per_atom": -0.129, "energy_above_hull_meV_per_atom": 0, "cohesive_energy_eV_per_atom": 5.73, "band_gap_eV": 0.0, "states_at_fermi_level_per_eV_per_atom": 0.91, "unenhanced_sommerfeld_coefficient_mJ_per_K2_per_mol_of_atoms": 2.14, "density_g_per_cm3": 7.42, "volume_Å3_per_atom": 20.19, "magnetic_order": "none", "dimensions_of_bonding": 3, "is_polar": false, "nearest_neighbours_Å": {"Zr–Ni": 2.61, "Mo–Mo": 2.69, "Zr–Mo": 2.93}, "neighbours": {"Zr1": "2 Mo at 2.96 Å, 1 Ni at 3.19 Å and 10 Zr (4 at 3.23, 4 at 3.25 and 2 at 3.28 Å)", "Zr2": "1 Ni at 2.61 Å, 4 Mo (1 at 2.93, 1 at 3.08 and 2 at 3.10 Å) and 9 Zr at 3.19 to 3.53 Å", "Mo1": "6 Mo at 2.69 Å and 6 Zr at 3.08 Å [icosahedron]", "Mo2": "4 Mo (2 at 2.69 and 2 at 2.90 Å) and 8 Zr (2 at 2.93, 2 at 2.96 and 4 at 3.10 Å) [icosahedron]", "Ni": "9 Zr (6 at 2.61 and 3 at 3.19 Å)"}, "lowest_mixture_of_other_formulas": [{"formula": "Zr4MoNi", "space_group": "F-43m", "share_of_atoms": 0.429, "formation_energy_eV_per_atom": -0.19, "structure_is_from": "the Materials Project"}, {"formula": "ZrMo2", "space_group": "Fd-3m", "share_of_atoms": 0.321, "formation_energy_eV_per_atom": -0.13, "structure_is_from": "the Materials Project"}, {"formula": "Zr", "share_of_atoms": 0.25}], "energy_above_that_mixture_meV_per_atom": -6}, "notes_on_the_results": {"notes": ["The relaxed crystal is itself among the listed phases, one from the Materials Project, and the Materials Project or the COD lists a sample in its space group.", "No lower state came from starting with parallel or opposed spins."]}, "run_times": {"relaxation_and_ground_state": ["The learned potential PET-OMat, first guess at the structure, which DFT may not use (28 atoms): 9 s on 4 vCPUs (AMD EPYC).", "r²SCAN single point, 3 runs (28 atoms): from 43 s (80 k-points, light settings) to 3.5 min (3×3×3 k-mesh, spin-polarised) on 4 vCPUs (Intel Xeon), summing to 5.8 min.", "r²SCAN single point, 19 runs: from 34 s (28 atoms, 80 k-points, spin-polarised, light settings) to 5.7 min (56 atoms, 48 k-points, spin-polarised, light settings) on 16 vCPUs, summing to 38 min.", "r²SCAN relaxation (28 atoms, 5×5×5 k-mesh, 5 steps): 89 s on 16 vCPUs (AMD EPYC).", "r²SCAN single point with band energies (28 atoms, 5×5×5 k-mesh, bands at 58 k-points): 63 s on 16 vCPUs (Intel Xeon).", "Together these used 11 vCPU-hours."]}}